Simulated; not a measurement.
{"formula": "K2SrP4O12", "space_group": "I-4", "property": "point defect", "of": {"defect": "Tm on Sr's site"}, "method": {"name": "HSE06 supercell at one k-point, with the atoms held where r²SCAN left them after a search in PBEsol, and corrected for its size, with the 4f electrons of Tm held in the core, as many as Tm³⁺ has", "program": "VASP 6.6.1, with our DFT code for the band gap and the permittivities, and pydefect 0.10.1 for the correction", "known_error": "This sort of defect wasn't checked systematically, but donors' levels deeper than 0.1 eV were 0.3 eV from measured ones on average, and anion vacancies' 0.5 eV; any level at which the 4f shell of Tm gains or loses an electron is missing, and so is any charge that needs one."}, "notes": ["Charges from +1 to −1 were calculated, in a supercell of 76 atoms whose images lie 10.5 Å apart. There, at one k-point, VASP relaxed eight defect structures with PBEsol, and then, with r²SCAN, the best at each charge that the defect held. A relaxation stops, often at its first step in the second functional, once it is predicted to gain under 4 meV more in the first or 8 meV in the second, and that gain is counted. One that runs out of steps may have up to 50 meV left. The size correction (after Kumagai and Oba) uses a static permittivity of 5.5 to 6.1 by axis.", "The 4f electrons of Tm are held in the core, so any band edge, level or trapping that they would bring is left out.", "The remaining notes are on the crystal's structure and ground state.", "The gap in r²SCAN is typically 20 to 30% too narrow, by our tests."], "caution": "Some of these results are doubtful; see the notes after them.", "values": {"host_band_gap_eV": 7.64, "stable_charges": [1, 0], "further_charges_may_be_stable": true, "transition_levels": [{"charges": "+1/0", "above_valence_band_eV": 6.94, "below_conduction_band_eV": 0.7}]}, "structure": {"cell": {"a": 7.441, "c": 10.164}, "sites": [["K", "4e", 0, 0, 0.1737], ["Sr", "2c", 0, 0.5, 0.25], ["P", "8g", 0.1586, 0.2193, 0.5338], ["O", "8g", 0.0535, 0.8045, 0.5651], ["O", "8g", 0.1134, 0.6926, 0.0415], ["O", "8g", 0.1887, 0.7521, 0.3369]], "relaxed_in": "r²SCAN", "starting_structure": "a measured one from the Crystallography Open Database"}, "ground_state": {"method": "r²SCAN", "program": "our DFT code", "energy_above_hull_meV_per_atom": 0, "magnetic_order": "none"}, "notes_on_the_results": {"notes": ["VASP then ran HSE06 on two of the defect's structures and on the perfect cell, with the atoms held. Those are the states that were stable in r²SCAN or might become so, and the hybrid hasn't tested any other charge. The valence-band top is the perfect cell's highest level, moved by r²SCAN's step from its k-point to the true top, and the gap of 7.6 eV is HSE06's by our DFT code.", "As the Fermi level rises through the gap, the defect's charge goes from +1 to 0. (+1/0) lies 6.94 eV above the valence-band top and 0.70 eV below the conduction-band bottom. No negative state was found to be stable in the gap (but no starting structure put a second electron into the first one's distortion).", "Counting from the valence-band top, the study from r²SCAN's energies, in the same gap, has (+1/0) at 5.54 eV. Not all of that study's levels are settled.", "At a charge of +1, it has 8 O at 2.29 to 2.45 Å, where Sr had 8 O at 2.50 to 2.69 Å. At a charge of 0, with one unpaired electron and 80% of the atoms' spin on one P and two O, it has 8 O at 2.21 to 2.53 Å, where Sr had 8 O at 2.50 to 2.69 Å.", "The study in r²SCAN traps an electron 2.10 eV from the conduction-band bottom, at a charge of 0. Methods can differ by half an eV or more on such a carrier, even on one structure.", "Places off the site weren't searched at a charge of +1, and so small an ion may lie lower at one. Only the nearest neighbours are listed, so longer bonds may be left out.", "HSE06 often makes so wide a gap too narrow, by a few tenths of an eV or, in the widest, by over 2 eV, so levels may lie further from one edge or both than is given, and one just inside the true gap may be missed."]}, "run_times": {"this_property": ["Our DFT code, r²SCAN single point (19 atoms, 45 k-points): 7 s on 4 vCPUs (Intel Xeon).", "Our DFT code, HSE06 single point with band energies (19 atoms, 16 k-points, bands at 1 k-point): 42 s on 16 vCPUs (Intel Xeon).", "Our DFT code, r²SCAN single point with band energies (19 atoms, 4×4×4 k-mesh, bands at 4 k-points): 13 s on 4 vCPUs (Intel Xeon).", "Our DFT code, r²SCAN DFPT Γ-point phonons, permittivity and Born charges with their ground state (19 atoms, 45 k-points): 7.2 min on 16 vCPUs (Intel Xeon).", "pydefect, finite-size charge corrections, 16 runs: 2 to 5 s each on 4 vCPUs (AMD EPYC), summing to 47 s.", "Its runs, timed or not, include those on the perfect crystal, and the semilocal search for the defect's structures."]}}